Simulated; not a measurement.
{"material": "amorphous Al₄₂Mg₂₄Hf₂₂Y₁₂ oxide", "nominal_atomic_percent": {"Al": 16.87, "Hf": 8.84, "Mg": 9.64, "O": 59.84, "Y": 4.82}, "how_its_cells_were_made": "The learned potential PET-MAD-S 1.6 cooled 6 melts of about 102 atoms (starting temperature 3600 to 4300 K) at 78 to 95 K/ps, with its pressure corrected to DFT's, to 45% of their starting temperature, and then to 300 K in a few ps. VASP, in r²SCAN+rVV10 without spin, then relaxed each glass's atoms and volume at 0 K. Springs kept the hot anions from pairing. So fast a quench leaves more disorder than a real glass has, and the composition may really crystallise or unmix.", "cell": "Number 5 of 6. One cell's values scatter about the glass's.", "atoms_in_the_cell": {"Al": 17, "Hf": 9, "Mg": 10, "O": 61, "Y": 5}, "structure": {"method": "A learned potential's quench, last relaxed in r²SCAN+rVV10 by our DFT code.", "cubic_cell_side_angstrom": 10.688, "positions_angstrom": {"Al": [[5.81, 8.94, 8.42], [3.21, 1.76, 0.25], [2.99, 9.2, 7.13], [1.28, 0.67, 8.35], [6.78, 0.63, 6.77], [0.16, 4.52, 6.82], [10.64, 1.07, 3.37], [6.49, 7.94, 0.96], [0.51, 8.02, 1.04], [8.6, 9.55, 2.69], [1.56, 1.96, 5.7], [0.63, 0.27, 0.59], [7.88, 3.42, 7.18], [7.68, 1.73, 4.12], [9.01, 7.68, 8.28], [2.27, 6.56, 5.1], [10.3, 7.2, 6.0]], "Hf": [[3.46, 6.47, 2.32], [1.26, 4.21, 1.94], [9.4, 4.2, 4.07], [6.92, 4.63, 1.67], [4.45, 0.68, 4.87], [6.09, 5.98, 8.82], [2.38, 6.16, 8.09], [7.11, 8.48, 5.64], [8.64, 0.31, 9.25]], "Mg": [[3.81, 3.78, 3.84], [0.67, 8.41, 9.13], [4.2, 4.18, 0.47], [4.98, 8.61, 3.6], [6.72, 2.88, 9.9], [6.02, 5.46, 4.47], [9.3, 2.58, 1.15], [1.57, 3.15, 9.47], [9.62, 1.37, 6.33], [8.91, 6.88, 2.8]], "O": [[4.12, 0.32, 0.44], [5.31, 1.57, 6.61], [4.84, 7.87, 1.68], [2.07, 1.95, 7.42], [8.33, 8.47, 4.02], [2.08, 7.95, 1.86], [7.78, 5.32, 3.59], [6.17, 7.54, 7.39], [8.85, 8.03, 6.57], [7.09, 10.03, 7.96], [8.07, 2.97, 2.75], [1.54, 9.73, 7.95], [8.08, 6.4, 8.96], [5.73, 2.96, 0.98], [1.03, 0.24, 2.29], [7.83, 1.76, 7.81], [3.06, 2.25, 4.85], [1.78, 5.26, 6.23], [2.86, 7.5, 6.64], [2.36, 5.2, 3.59], [5.03, 5.04, 2.67], [5.79, 9.95, 5.56], [10.27, 0.97, 8.15], [10.31, 5.34, 2.62], [7.14, 1.03, 10.37], [0.84, 7.69, 4.88], [0.52, 0.66, 4.98], [7.09, 9.46, 1.72], [5.87, 8.13, 9.99], [8.94, 0.57, 3.1], [7.54, 6.62, 1.38], [0.01, 2.78, 3.0], [9.73, 0.84, 0.26], [9.89, 5.54, 5.56], [0.15, 3.06, 5.76], [0.03, 7.05, 7.77], [5.72, 5.34, 10.65], [8.18, 3.91, 0.17], [2.99, 10.17, 5.67], [8.09, 3.11, 5.4], [1.12, 9.41, 0.05], [9.34, 4.14, 7.77], [4.82, 4.34, 5.43], [9.34, 9.11, 9.21], [6.0, 1.45, 3.69], [2.48, 7.53, 9.44], [0.29, 3.58, 0.3], [3.36, 7.55, 4.06], [3.56, 2.98, 9.7], [6.01, 7.33, 4.59], [1.02, 4.65, 8.49], [4.03, 10.26, 3.23], [4.19, 9.52, 8.38], [9.92, 8.57, 2.07], [10.66, 6.91, 10.54], [8.03, 0.55, 5.5], [2.82, 2.8, 1.67], [6.48, 4.05, 8.1], [1.66, 1.2, 10.09], [2.62, 5.34, 0.9], [4.17, 5.38, 8.26]], "Y": [[9.76, 5.13, 9.79], [4.23, 3.36, 7.19], [3.52, 8.94, 10.65], [5.93, 0.8, 1.52], [1.95, 9.38, 3.79]]}}, "density": {"method": "The volume that VASP's r²SCAN+rVV10 gave after the learned potential's quench.", "known_error": "It was 4% from the measured density (root mean square) in 45 oxide glasses and dense films.", "g_per_cm3": 5.07}, "thermal_conductivity": {"method": "Calculated by the harmonic theory of Allen and Feldman, in r²SCAN+rVV10 without spin, by our plane-wave PAW DFT code. That relaxed the cell's atoms again at its volume, to 0.003 eV/Å, and found its force constants by perturbation theory, at 500 eV and Γ. They were interpolated to 4×4×4 wavevectors, with the long-ranged forces of the Born charges. A mode's diffusivity sums its couplings to the others by the heat flux, and we gave that sum's delta function a Gaussian's standard deviation of 1.2 meV, which is four spacings of the lower half of the modes. The modes have Bose–Einstein statistics, and the structure is frozen at every temperature. Anharmonicity, the long free paths of sound waves, any electrons' heat and a film's interfaces are left out.", "known_error": "It usually reads low, and it failed its check on films. For about 55 bulk oxide glasses at room temperature, it gave a median 0.8 of the measured value, and 0.65 to 1.1 for eight in ten. About a quarter of those were measured as diffusivities, which we multiplied by our own heat capacities. For 19 oxide and nitride films the median was 0.8 too, but that range was 0.5 to 1.6, and it predicted the changes between one laboratory's films no better than assuming none. In–Zn and In–Ga–Zn oxides read 0.45 to 0.75, and no oxide of Hf or Zr could be checked. Other temperatures are nearly unchecked, and the cold values can be much lower still, as Si₃N₄'s was at 100 K.", "at_300_k_w_per_m_k": 0.982, "along_x_y_and_z_at_300_k_w_per_m_k": [0.991, 0.955, 0.999], "by_temperature_w_per_m_k": {"100 K": 0.442, "150 K": 0.645, "200 K": 0.796, "250 K": 0.904, "300 K": 0.982, "400 K": 1.08, "500 K": 1.14, "600 K": 1.17}}, "dielectric_response": {"method": "Perturbation theory in r²SCAN+rVV10 by our DFT code, on a shifted 2×2×2 mesh, with the ions' part from the harmonic modes at Γ. One soft mode can dominate that part in a cell.", "known_error": "These weren't themselves checked against measurements. In 356 oxide cells both constants were a median 2% above those of a method in VASP, whose static constant erred by about 25% against measured oxides. That one was 1.6 to 1.8 times too high for five of nine films with much La or Zr, and only 0.4 to 0.6 of the four highest measured constants, those of Nb₂O₅, SrTa₂O₆, LaLuO₃ and a bismuth borate.", "electronic_dielectric_constant": 3.32, "static_dielectric_constant": 14.0, "mean_born_charges_e": {"Al": 2.77, "Hf": 4.63, "Mg": 2.03, "O": -2.1, "Y": 3.77}}, "run_times": ["r²SCAN+rVV10 relaxation, perturbation theory with a field and Allen–Feldman sums in our DFT code (102 atoms): 571 s on 16 vCPUs (AMD EPYC)."]}